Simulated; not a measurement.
{"formula": "Cs2AmNb2O7", "space_group": "Cmcm", "property": "altermagnetism and spin splitting", "method": {"name": "r²SCAN", "program": "dft", "known_error": "Its classing of a given order agreed with a second analysis for all 137 antiferromagnets in our tests, so it is as sure as the calculated order and structure."}, "notes": ["These values belong to the calculated collinear order, which may well not be the real one, and another order would have others.", "The values leave out spin–orbit coupling.", "The remaining notes are on the crystal's structure and ground state.", "Nearly all the compounds of Am from which the hull is built are copies of like elements' compounds, so a missing competing phase is likelier than usual.", "A partly filled 5f shell has several states in r²SCAN, and a calculation can end in one that is up to 0.1 eV per atom above the lowest, with another gap and another ranking of the magnetic orders. In our tests against measurement, r²SCAN bound trivalent americium too weakly, by about 0.8 eV for each Am atom, and tetravalent by 0.4. So it can make americium divalent where it really isn't.", "The moments on americium are the spins alone, without the orbital moment. In trivalent americium, the usual kind, the orbital moment cancels the spin, so americium may really have no moment.", "r²SCAN puts the filled 5f levels of americium too high and the empty ones too low, which can close a gap.", "Without a U, r²SCAN can turn an insulating oxide or halide with moments into a metal.", "r²SCAN can give a metal moments that are too large, or that the real one lacks, and can choose the wrong order."], "caution": "The crystal's structure or ground state is in some doubt; see the notes after the results.", "values": {"is_altermagnet": false, "largest_spin_moment_within_a_sphere_μB": 6.0}, "structure": {"cell": {"a": 23.989, "b": 5.701, "c": 5.689}, "sites": [["Cs", "8g", 0.1905, 0.23, 0.25], ["Am", "4c", 0, 0.2414, 0.25], ["Nb", "8g", 0.0864, 0.7484, 0.25], ["O", "4c", 0, 0.8055, 0.25], ["O", "8e", 0.085, 0, 0], ["O", "8e", 0.4305, 0, 0], ["O", "8g", 0.1629, 0.7178, 0.25]], "relaxed_in": "r²SCAN", "starting_structure": "a guess, made by putting other elements into another crystal's structure, with its cell estimated from like compounds, by learned potentials and a fit to DFT's volumes"}, "ground_state": {"method": "r²SCAN", "program": "dft", "energy_above_hull_meV_per_atom": 0, "magnetic_order": "antiferromagnetic"}, "notes_on_the_results": {"notes": ["In the calculated order, spins are opposed in all of the Am–Am pairs at 3.96 Å and in all at 4.10 Å. The real crystal's pattern can be another.", "It isn't an altermagnet, since an inversion takes one spin's atoms to the other's, which makes the two spins' bands the same at every k-point. None of the orders that were searched is one.", "The remaining notes are on the crystal's structure and ground state.", "Spin–orbit coupling takes the ground state's density of states at the Fermi level from 0.25 to 0.50 per eV per atom. So large a change may come from a sharp peak, and is then unreliable."]}}